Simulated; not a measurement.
{"material": "amorphous Ca₀.₉La₀.₁O₁.₀₅ on GaN", "family": "amorphous insulators on GaN and silicon carbide", "design": {"channel": "GaN", "host": "Ca", "guest": "La", "share": 0.1, "nitrogen": 0}, "what": "one cell of amorphous Ca₀.₉La₀.₁O₁.₀₅", "formula": "Ca50La6O59", "method": "Quenched from the melt with the learned potential PET-MAD, which also gave the vibrations, and relaxed with its cell in r²SCAN (our DFT code). The gap with vibrations is from one snapshot, so its difference from the gap at rest is noisy. A gap is at Γ. It passes over one filled level for every 20 anions, and up to as many empty ones that are spread over fewer than ten atoms. The optical permittivity is from r²SCAN in VASP.", "check_against_measurements": {"summary": "Barriers for holes were compared with 18 photoemission values from three groups, mostly of simple oxides on GaN. A change of insulator within one group's values was 0.63 eV off, against 1.03 eV for predicting no change, but among the metal oxides alone it was hardly better than predicting no change. Barriers for electrons failed the same check (1.6 eV off, no better than no change), and oxynitrides, the interface's own dipole and the other properties are unchecked.", "properties": {"barrier for holes": {"bar": "missed, with an error in a change of 0.63 eV, where 0.5 was allowed and predicting no change gives 1.03", "least_change_taken_as_resolved": "0.65 eV"}}, "failed": {"barrier for electrons": "an error in a change of 1.63 eV, against a bar of 0.50 and 1.60 for predicting no change"}}, "known_limit": "Against 12 measured cases on GaN and SiC, ten of this method's conduction edges were within about 0.8 eV, as often high as low. MgO's was about 3 eV too low, and that of an oxide of Al and Ti 1.5 eV too high. So a change in the barrier for electrons between insulators was no better than predicting none.", "caveats": ["By our own rule, a cell is partly crystallised if its cations' strongest Bragg peak is over half a perfect crystal's. Glassy ones have 0.15 to 0.4 of it, and some lie between.", "The hybrid's gaps of these glasses can miss those of real films by about 2 eV either way. Silica's is 9.9 eV against a measured 8.9 (Afanas'ev and Stesmans, 2000), and MgO's barriers on GaN are 2.3 eV for holes and 0.1 for electrons, against a measured 1.2 and 2.8 (Supardan and colleagues, 2019)."], "quench_ps": 13.8, "partly_crystallised": false, "gap_ev": {"r2scan": 2.43, "hse06": 3.318, "dielectric_dependent_pbe0": 4.511, "dielectric_dependent_pbe0_with_vibrations": 4.425}, "cations": {"Ca": {"anions_around": 5.0, "median_bond_angstrom": 2.321}, "La": {"anions_around": 5.667, "median_bond_angstrom": 2.445}}, "largest_force_left_ev_angstrom": 0.032, "structure_from_learned_potential": {"lattice_angstrom": [[12.644, 0.0, 0.0], [0.0, 12.644, 0.0], [0.0, 0.0, 12.644]], "sites_fractional": [["O", 0.4982, 0.5838, 0.6704], ["Ca", 0.6548, 0.8035, 0.4859], ["Ca", 0.8608, 0.8876, 0.3283], ["O", 0.1124, 0.9556, 0.8324], ["Ca", 0.1196, 0.2639, 0.513], ["O", 0.1565, 0.8094, 0.6115], ["Ca", 0.3759, 0.2064, 0.5423], ["Ca", 0.4791, 0.5363, 0.8444], ["O", 0.5292, 0.5204, 0.0123], ["O", 0.4741, 0.3249, 0.181], ["O", 0.6202, 0.9647, 0.5553], ["O", 0.7306, 0.2871, 0.4787], ["O", 0.6302, 0.6638, 0.8582], ["O", 0.4896, 0.7773, 0.4219], ["O", 0.0988, 0.0232, 0.1737], ["Ca", 0.0538, 0.6759, 0.6663], ["Ca", 0.7305, 0.9818, 0.6971], ["O", 0.1722, 0.4214, 0.3587], ["La", 0.9362, 0.1, 0.2198], ["Ca", 0.4806, 0.9738, 0.427], ["Ca", 0.1097, 0.3221, 0.0108], ["Ca", 0.6165, 0.2731, 0.0818], ["Ca", 0.1591, 0.5518, 0.4736], ["Ca", 0.322, 0.8065, 0.5291], ["Ca", 0.7933, 0.7817, 0.1383], ["La", 0.1807, 0.0196, 0.0069], ["Ca", 0.496, 0.6016, 0.4865], ["Ca", 0.9813, 0.038, 0.7346], ["Ca", 0.7186, 0.6064, 0.3392], ["Ca", 0.3022, 0.2575, 0.8006], ["O", 0.2576, 0.8682, 0.3181], ["O", 0.266, 0.2253, 0.4019], ["La", 0.2044, 0.0455, 0.3565], ["O", 0.1188, 0.8327, 0.0422], ["O", 0.4299, 0.3867, 0.5176], ["Ca", 0.8944, 0.3937, 0.1795], ["O", 0.9348, 0.7546, 0.2368], ["O", 0.6545, 0.6483, 0.1519], ["O", 0.8335, 0.9557, 0.1509], ["Ca", 0.9585, 0.0685, 0.485], ["O", 0.3686, 0.8605, 0.692], ["Ca", 0.371, 0.9326, 0.1812], ["O", 0.5895, 0.4798, 0.3645], ["O", 0.1461, 0.6639, 0.3154], ["Ca", 0.4983, 0.1545, 0.2617], ["O", 0.3263, 0.9996, 0.508], ["O", 0.3453, 0.4288, 0.8519], ["O", 0.6806, 0.1905, 0.2216], ["Ca", 0.6659, 0.0206, 0.1476], ["Ca", 0.2261, 0.8138, 0.7846], ["Ca", 0.977, 0.604, 0.3007], ["Ca", 0.8282, 0.2814, 0.624], ["O", 0.0282, 0.9317, 0.3846], ["O", 0.3723, 0.1247, 0.7104], ["O", 0.8567, 0.9074, 0.8023], ["Ca", 0.3503, 0.4653, 0.0514], ["O", 0.0869, 0.7039, 0.8423], ["Ca", 0.6777, 0.5897, 0.6883], ["Ca", 0.8716, 0.4916, 0.5149], ["O", 0.8425, 0.4776, 0.3359], ["O", 0.231, 0.3196, 0.649], ["Ca", 0.0898, 0.7858, 0.4454], ["Ca", 0.6071, 0.3941, 0.5349], ["O", 0.3733, 0.6909, 0.8813], ["La", 0.7177, 0.5581, 0.0074], ["Ca", 0.516, 0.7128, 0.0228], ["Ca", 0.23, 0.0164, 0.6559], ["La", 0.3598, 0.3814, 0.3448], ["O", 0.5265, 0.1237, 0.0468], ["O", 0.7383, 0.434, 0.6585], ["O", 0.7175, 0.7871, 0.3263], ["O", 0.3207, 0.1, 0.2111], ["Ca", 0.1786, 0.5208, 0.2013], ["O", 0.9774, 0.3655, 0.5823], ["Ca", 0.3249, 0.6954, 0.3078], ["O", 0.7253, 0.4149, 0.1175], ["Ca", 0.5382, 0.4999, 0.1937], ["O", 0.6882, 0.6343, 0.52], ["O", 0.2384, 0.3502, 0.1317], ["Ca", 0.2163, 0.5562, 0.852], ["O", 0.5304, 0.9716, 0.2575], ["O", 0.3361, 0.9281, 0.0007], ["O", 0.588, 0.9173, 0.7974], ["Ca", 0.6902, 0.1167, 0.4556], ["O", 0.8403, 0.102, 0.6378], ["Ca", 0.0323, 0.5856, 0.9916], ["O", 0.4096, 0.7552, 0.154], ["O", 0.0444, 0.1684, 0.367], ["Ca", 0.0898, 0.8415, 0.2167], ["O", 0.0865, 0.1008, 0.6074], ["Ca", 0.086, 0.4005, 0.7149], ["La", 0.9848, 0.8314, 0.9202], ["O", 0.3651, 0.5304, 0.2316], ["O", 0.0065, 0.5134, 0.1451], ["O", 0.997, 0.2577, 0.1395], ["O", 0.8266, 0.0522, 0.3715], ["Ca", 0.1382, 0.2749, 0.2614], ["Ca", 0.4876, 0.7556, 0.7602], ["Ca", 0.7069, 0.3438, 0.3155], ["Ca", 0.2753, 0.7464, 0.0289], ["O", 0.171, 0.5489, 0.6699], ["Ca", 0.3534, 0.2133, 0.0844], ["O", 0.3214, 0.622, 0.4828], ["O", 0.5132, 0.1508, 0.4364], ["Ca", 0.7144, 0.823, 0.8931], ["O", 0.8472, 0.7033, 0.9805], ["O", 0.0721, 0.4447, 0.887], ["Ca", 0.4993, 0.9813, 0.9497], ["Ca", 0.4781, 0.9953, 0.6713], ["Ca", 0.3335, 0.4754, 0.6361], ["O", 0.6179, 0.865, 0.0397], ["O", 0.2123, 0.5801, 0.0316], ["Ca", 0.5622, 0.7968, 0.2465], ["O", 0.9926, 0.6314, 0.4984], ["O", 0.225, 0.1923, 0.9518]]}, "structure_after_r2scan": {"lattice_angstrom": [[12.659, -0.043, 0.166], [-0.043, 12.771, -0.091], [0.166, -0.091, 12.486]], "sites_fractional": [["O", 0.5063, 0.5749, 0.6654], ["Ca", 0.6483, 0.8126, 0.482], ["Ca", 0.8602, 0.8897, 0.3276], ["O", 0.113, 0.9602, 0.8373], ["Ca", 0.1184, 0.2633, 0.5113], ["O", 0.1592, 0.8082, 0.618], ["Ca", 0.373, 0.2041, 0.5365], ["Ca", 0.4843, 0.5314, 0.8396], ["O", 0.5333, 0.5166, 0.0091], ["O", 0.476, 0.3222, 0.1833], ["O", 0.6194, 0.9725, 0.5554], ["O", 0.7171, 0.2877, 0.4845], ["O", 0.6314, 0.6664, 0.8562], ["O", 0.4847, 0.7797, 0.4192], ["O", 0.0896, 0.0209, 0.1768], ["Ca", 0.0571, 0.6761, 0.675], ["Ca", 0.7347, 0.9843, 0.6961], ["O", 0.1712, 0.4182, 0.3621], ["La", 0.9333, 0.1043, 0.2217], ["Ca", 0.4753, 0.9719, 0.4268], ["Ca", 0.112, 0.3264, 0.0116], ["Ca", 0.6221, 0.2696, 0.0881], ["Ca", 0.1591, 0.5523, 0.476], ["Ca", 0.3219, 0.8029, 0.5333], ["Ca", 0.7927, 0.7804, 0.1383], ["La", 0.1867, 0.0221, 0.0142], ["Ca", 0.4972, 0.6068, 0.4834], ["Ca", 0.9843, 0.0431, 0.7414], ["Ca", 0.7207, 0.6116, 0.3397], ["Ca", 0.298, 0.2568, 0.7956], ["O", 0.2509, 0.8669, 0.3024], ["O", 0.2676, 0.2214, 0.392], ["La", 0.1981, 0.041, 0.3532], ["O", 0.1224, 0.8341, 0.0426], ["O", 0.4295, 0.3801, 0.5176], ["Ca", 0.8948, 0.3956, 0.1816], ["O", 0.9315, 0.7511, 0.2389], ["O", 0.6561, 0.6458, 0.1499], ["O", 0.8362, 0.9548, 0.1486], ["Ca", 0.9555, 0.0694, 0.4905], ["O", 0.3743, 0.8589, 0.6928], ["Ca", 0.3699, 0.9272, 0.1747], ["O", 0.5898, 0.4862, 0.3668], ["O", 0.1454, 0.661, 0.321], ["Ca", 0.4877, 0.1497, 0.2556], ["O", 0.3155, 0.9905, 0.5001], ["O", 0.3456, 0.4282, 0.8447], ["O", 0.6791, 0.188, 0.2316], ["Ca", 0.6681, 0.0188, 0.1497], ["Ca", 0.2308, 0.8213, 0.7951], ["Ca", 0.9765, 0.6054, 0.3054], ["Ca", 0.8218, 0.2827, 0.6245], ["O", 0.0243, 0.9284, 0.3931], ["O", 0.3701, 0.1241, 0.7039], ["O", 0.8603, 0.9072, 0.8007], ["Ca", 0.3524, 0.4704, 0.0501], ["O", 0.0943, 0.7059, 0.8488], ["Ca", 0.6842, 0.6001, 0.6851], ["Ca", 0.8763, 0.4899, 0.5189], ["O", 0.8406, 0.4797, 0.3401], ["O", 0.2267, 0.3197, 0.6473], ["Ca", 0.0873, 0.7852, 0.4524], ["Ca", 0.6021, 0.4054, 0.5435], ["O", 0.3774, 0.6825, 0.8803], ["La", 0.721, 0.5551, 0.0038], ["Ca", 0.52, 0.706, 0.0189], ["Ca", 0.2282, 0.0134, 0.6542], ["La", 0.3599, 0.3837, 0.3446], ["O", 0.5359, 0.1215, 0.047], ["O", 0.7453, 0.4455, 0.6556], ["O", 0.714, 0.7934, 0.3211], ["O", 0.3105, 0.0936, 0.1873], ["Ca", 0.1789, 0.5178, 0.2044], ["O", 0.9752, 0.3608, 0.5828], ["Ca", 0.3244, 0.6955, 0.3059], ["O", 0.7267, 0.4141, 0.1187], ["Ca", 0.5421, 0.4984, 0.1924], ["O", 0.6853, 0.6499, 0.5184], ["O", 0.242, 0.3531, 0.1304], ["Ca", 0.2191, 0.5575, 0.852], ["O", 0.5246, 0.9709, 0.2537], ["O", 0.338, 0.9214, 0.989], ["O", 0.5921, 0.9154, 0.799], ["Ca", 0.6796, 0.1217, 0.4397], ["O", 0.8454, 0.109, 0.6519], ["Ca", 0.0335, 0.5894, 0.9968], ["O", 0.41, 0.7529, 0.15], ["O", 0.043, 0.1664, 0.3681], ["Ca", 0.0865, 0.8407, 0.2175], ["O", 0.0887, 0.0994, 0.6066], ["Ca", 0.0817, 0.4017, 0.7159], ["La", 0.9879, 0.8351, 0.9237], ["O", 0.3674, 0.531, 0.2302], ["O", 0.0088, 0.5133, 0.1499], ["O", 0.9978, 0.2602, 0.1397], ["O", 0.8264, 0.0527, 0.375], ["Ca", 0.1417, 0.2715, 0.2599], ["Ca", 0.4901, 0.7531, 0.7602], ["Ca", 0.7027, 0.3487, 0.3208], ["Ca", 0.2763, 0.7444, 0.0284], ["O", 0.1696, 0.5468, 0.6711], ["Ca", 0.3551, 0.2189, 0.0765], ["O", 0.3227, 0.6187, 0.4831], ["O", 0.5039, 0.1438, 0.4293], ["Ca", 0.719, 0.8213, 0.8923], ["O", 0.8489, 0.7024, 0.9777], ["O", 0.069, 0.4477, 0.8897], ["Ca", 0.5065, 0.9749, 0.9546], ["Ca", 0.4813, 0.9959, 0.6782], ["Ca", 0.3327, 0.4718, 0.6362], ["O", 0.6208, 0.8613, 0.0442], ["O", 0.213, 0.5797, 0.0341], ["Ca", 0.5611, 0.7978, 0.2399], ["O", 0.9927, 0.6314, 0.5076], ["O", 0.2243, 0.1947, 0.951]]}, "run_times": ["r²SCAN and HSE06 on the channel's crystal in our DFT code (4 atoms): 11 s on 16 vCPUs (Intel Xeon).", "melt, quench and vibrations of the glass with PET-MAD, 6 runs (115 atoms): 1,669 to 2,412 s each on 4 vCPUs (AMD EPYC).", "r²SCAN relaxation of the glass in our DFT code, 6 runs (115 atoms): 158 to 982 s each on 16 vCPUs (Intel Xeon).", "levels of the glass in our DFT code, once with HSE06 and twice with dielectric-dependent PBE0, 6 runs (115 atoms): 371 to 755 s each on 16 vCPUs (AMD EPYC, Intel Xeon).", "melt and quench of the insulator on the channel with PET-MAD, 10 runs (292 atoms): 923 to 1,870 s each on 16 vCPUs (AMD EPYC, Intel Xeon).", "r²SCAN relaxation of the stack in our DFT code, 10 runs (382 atoms): 639 to 1,690 s each on 16 vCPUs (Intel Xeon)."]}